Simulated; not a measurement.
{"fragment": "SiCl3", "formula": "SiCl3", "covered_by": "SiCl*, 6 in the cell, or 5.7 a nm²", "face": "δ-Ni₂Si(100)", "about": "Part of a network of reactions for the thermal atomic layer deposition of Ni2Si on itself. The slab was cut from the crystal at rev-vdW-DF2's lattice (a = 5.016, b = 3.715, c = 7.040 Å), and is 6.9 Å thick, with its lowest 44% of atoms held and Ni outermost. In rev-vdW-DF2 it had the lowest surface energy, by only 1 to 3%, of 57 endings of 9 low-index faces that aren't polar, each in its smallest cell, at chemical potentials midway between those of the film's equilibria with its two neighbouring solids. In rev-vdW-DF2's tests of this slab with Cl, CO and an adatom, a finer k-mesh than the energies' moved an energy of adsorption by up to 0.007 eV (0.5%), a wider cell (where the site was the same) by 0.009 eV (0.7%), and more held layers by 0.07 eV (5.0%), where the percentages are of those energies' mean size. The film is taken to be this form of the crystal, though it may grow in another, or be amorphous.", "method": "Plane-wave PAW DFT in our DFT code. rev-vdW-DF2 made the structures and vibrations, from starts that learned potentials proposed, and r²SCAN+rVV10, optB88-vdW and RPBE are single points on those structures. optB88-vdW is close kin to rev-vdW-DF2, so their agreement shows little. RPBE has no dispersion, so it binds large fragments too weakly, to the slab and to each other. A star marks what is adsorbed. Energies are electronic, with no zero-point energy unless they say so. PET-MAD ran with D3 dispersion. The slab is Ni48Si24, with its lowest 32 atoms held, in a cell of 1.05 nm² by 25 Å, with a dipole correction. Its k-mesh is 2×2 shifted for structures and 3×3 for energies, which are extrapolated from a Gaussian smearing of 0.2 eV. Each energy had a search for lower electronic states. rev-vdW-DF2's also tested for a magnet, and the other methods have spin only where it found one. In a bond or a structure the slab's atoms are marked (s) and the layer's (l), and z is from the slab's highest atom under the layer alone. Atoms count as bonded within 1.22 times the sum of their covalent radii plus 0.1 Å, and hollows of different stacking aren't told apart. Wavenumbers are with the slab held still, so by the reduced mass the stretch of a bond to one of its atoms is too low, by up to about half where that atom is much the lighter. The layer is held still too, so the stretch of a heavy atom's bond to one of its light atoms can be several times too low. The layer's copies are spectators, and whatever the equation names is added to them. Every structure has that same count, which stay whole on the slab but are arranged anew, and its energy is taken against the layer alone, as its own search arranged it, which needn't be the lowest way. What is added can squeeze the spectators into the rest of a small cell, which can cost more than on a wide face at this coverage. Only a metal atom that is added, bare or in a complex, may bond to spectators, and not if one of its ligands is their like. Any other bond to one counts as another species, and so as another step. Whether such a layer would form, or last at a process's temperature, isn't tested here.", "the_layer_alone_in_rev-vdW-DF2": {"copies_by_their_bonds": {"Si to 3 Ni and 1 Si": 3, "Si to 2 Ni": 2, "Si to 3 Ni": 1}, "contacts_of_bonding_length_between_copies": {"Si–Si": 3}}, "known_errors": ["Against 9 binding energies of H, O and small molecules on Ru, Rh and Ir, derived from measurements, the mean absolute error was 0.33 eV (29% of the mean size) in rev-vdW-DF2, 0.49 (43%) in r²SCAN+rVV10, 0.33 (29%) in optB88-vdW and 0.29 (25%) in RPBE. In rev-vdW-DF2, all of them were too strong. RPBE's error is mostly that of NH₃ and two alkanes, which it binds too weakly or not at all. In rev-vdW-DF2, 7 differences between them of over 0.2 eV (0.61 on average) were 25% off, and 100% had the right sign. So rev-vdW-DF2 missed our pass mark (0.2 eV and 25%, with differences under 50% off and 85% right in sign). Trends between faces are barely tested. No measured case had a halogen, a precursor or a large ligand, or was on Mo or a compound.", "That check is of clean faces. Among spectators only two values were checked, water's binding among O on Ru and CO's barrier to burning among O on Rh (with 0.44 of a layer, against the measured 0.5), and the mean absolute error was 0.18 eV (20% of the mean size) in rev-vdW-DF2, 0.33 (37%) in r²SCAN+rVV10, 0.18 (21%) in optB88-vdW and 0.27 (30%) in RPBE. These are too few for a pass.", "A lower arrangement may exist. A fragment that is no step's reactant has seldom had such a start.", "Of 161 random states and tops on covered faces, a search twice as long from another seed found one lower by over 0.1 eV for 29 (18%), by 1.12 eV at most, and only a higher one for 25. It found one for 1 of the 2 that had none.", "In 14 random cases with no spin in the narrower cells, VASP's r²SCAN+rVV10 gave the saddles' heights over their two ends within 0.008 eV of this program's on average (1.0% of their mean size), and 0.04 eV at worst."], "search": "The learned potential PET-MAD relaxed 64 starts, and then 32 changes to the lowest. Some were set aside, as a spectator broke up (14 starts); it bonded to a spectator (11 starts). Another learned potential relaxed the lowest again. DFT relaxed 6 of the proposed structures. The given state is from one that was taken from the path of a step.", "reaction": "3 HCl(g) + SiH4(g) → SiCl3* + 3.5 H2(g)", "its_energy_eV": {"covered": {"rev-vdW-DF2": -2.77, "r²SCAN+rVV10": -2.97, "optB88-vdW": -2.77, "RPBE": -0.95, "range": "2.02 eV, 85% of their mean size (0.20 eV without RPBE)", "signs": "agree"}, "clean": {"rev-vdW-DF2": -3.96, "r²SCAN+rVV10": -4.23, "optB88-vdW": -4.04, "RPBE": -2.81}}, "rise_from_the_clean_face_eV": {"rev-vdW-DF2": 1.2, "r²SCAN+rVV10": 1.26, "optB88-vdW": 1.27, "RPBE": 1.86, "range": "0.66 eV, 47% of their mean size (0.07 eV without RPBE)", "signs": "agree"}, "in_rev-vdW-DF2": {"bonded": "Cl to 1 Ni (×2); Si to 3 Ni", "bonded_on_the_clean_face": "Si to 2 Ni; Cl to 1 Ni", "bonds_to_the_slab_Å": {"Cl1–Ni(s)": [2.27], "Si2–Ni(s)": [2.29, 2.44, 2.47], "Cl3–Ni(s)": [2.35]}, "own_bonds_Å": {"Cl1–Si2": 2.21, "Si2–Cl3": 2.17, "Si2–Cl4": 2.08}, "bader_charge_e": -0.13, "bader_charges_e": {"Cl1": -0.59, "Si2": 1.8, "Cl3": -0.62, "Cl4": -0.72}, "work_function_eV": {"the_layer_alone": 5.45, "with_it": 5.59}, "wavenumbers_cm-1": "83 98 100 126 150 178 180 189 247 349 404 497", "to_the_nearest_spectators_Å": ["Cl1–Cl(l) 3.14", "Cl4–Si(l) 3.38", "Cl1–Cl(l) 3.47"], "structure_Å": "Cl1 0.00 0.00 2.22; Si2 1.00 -1.67 1.17; Cl3 2.97 -1.33 2.00; Cl4 0.16 -3.15 2.38; Ni(s) 0.14 0.06 -0.05; Ni(s) 0.88 -1.93 -1.28; Ni(s) 2.93 -2.68 0.07; Cl(l) 1.23 2.85 2.70; Si(l) -1.54 -5.95 1.54; Cl(l) -3.44 -0.46 2.22"}, "run_times": ["a search for a fragment's layers with the learned potential PET-MAD (100 atoms): 3,895 s on 16 vCPUs (AMD EPYC).", "anneals by molecular dynamics, and relaxations with a learned potential, and not DFT (84 atoms): 102 s on one shared H100.", "relaxations with a learned potential, and not DFT, 2 runs (84 to 88 atoms): 1 s each on one shared H100.", "rev-vdW-DF2 relaxation of a slab in our DFT code, 11 runs (84 to 88 atoms): 31 to 173 s each on 16 vCPUs (AMD EPYC, Intel Xeon).", "rev-vdW-DF2 single point on a slab in our DFT code, with a search for lower electronic states, 3 runs (84 to 88 atoms): 65 to 353 s each on 16 vCPUs (AMD EPYC, Intel Xeon).", "a search for a fragment's poses with the learned potential PET-MAD (76 atoms): 375 s on 16 vCPUs (Intel Xeon).", "a search for a fragment's poses among spectators with the learned potential PET-MAD (88 atoms): 309 s on 16 vCPUs (Intel Xeon).", "r²SCAN+rVV10 single point on a slab in our DFT code, with a search for lower electronic states, 2 runs (84 to 88 atoms): 129 to 220 s each on 16 vCPUs (AMD EPYC).", "optB88-vdW single point on a slab in our DFT code, with a search for lower electronic states, 2 runs (84 to 88 atoms): 41 to 52 s each on 16 vCPUs (AMD EPYC).", "RPBE single point on a slab in our DFT code, with a search for lower electronic states, 2 runs (84 to 88 atoms): 36 to 57 s each on 16 vCPUs (AMD EPYC).", "rev-vdW-DF2 force constants of an adsorbate by finite differences in our DFT code (88 atoms): 496 s on 16 vCPUs (Intel Xeon)."]}